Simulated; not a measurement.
{"formula": "Sc3Ni8Al", "space_group": "R3m", "property": "Bader charges", "method": {"name": "r²SCAN, with Bader's analysis of the density", "program": "our DFT code", "known_error": "In our tests on over 100 crystals, our DFT code's and VASP's mean charges of an element differed by 0.01 e in the median, and by about 0.3 e at most, in perchlorates, where our DFT code's match a calculation with all the electrons."}, "notes": ["Sites are numbered by element in the order of the structure's list, and are given only where an element's atoms differ by 0.05 e or more.", "A Bader charge is not an oxidation state: in a salt it's usually smaller, and in an alloy it also counts how the atoms share the space.", "Our own script averages the atoms' charges, and gives any maximum of the density on a bond between two like atoms of a non-metal or metalloid to those atoms.", "Electrons between the atoms, as in an electride, count as an atom's unless the density has a maximum there."], "structure": {"cell": {"a": 4.793, "c": 23.508}, "sites": [["Sc", "3a", 0, 0, 0], ["Sc", "3a", 0, 0, 0.1273], ["Sc", "3a", 0, 0, 0.5086], ["Ni", "3a", 0, 0, 0.3154], ["Ni", "3a", 0, 0, 0.8155], ["Ni", "9b", 0.1676, 0.8324, 0.3982], ["Ni", "9b", 0.1671, 0.8329, 0.9001], ["Al", "3a", 0, 0, 0.6315]], "relaxed_in": "r²SCAN", "starting_structure": "a calculated one from the Alexandria database"}, "values": {"mean_charges_e": {"Sc": 1.52, "Ni": -0.69, "Al": 0.95}, "charges_of_unlike_sites_e": {"Ni1": -0.64, "Ni2": -0.72, "Ni3": -0.71, "Ni4": -0.67}, "mean_basin_volumes_Å3": {"Sc": 10.4, "Ni": 14.2, "Al": 11.3}}, "ground_state": {"method": "r²SCAN", "program": "our DFT code", "energy_above_hull_meV_per_atom": 18, "magnetic_order": "none"}, "run_times": {"this_property": ["Our DFT code, r²SCAN single point with Bader charges (12 atoms, 784 k-points): 54 s on 4 vCPUs (AMD EPYC)."]}}